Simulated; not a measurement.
{"formula": "AgGa2Te3I", "space_group": "Cm", "property": "relaxed structure and formation energy", "method": {"name": "r²SCAN+rVV10", "program": "dft"}, "notes": ["A learned potential took the relaxation's first steps, and DFT finished it. No distortion of lower symmetry was looked for, except any that an order of spins or orbitals brings, so the crystal may be unstable against one.", "The values with spin–orbit coupling rest on a further run, with no atom moved. All the others leave it out.", "The hull is built from a list of measured and predicted phases of these elements, in the same method. Most of those were relaxed by a learned potential and then loosely by DFT, which in a few left the potential's cell as it was.", "In our tests the cohesive energies of 22 transition metals missed by 0.4 eV per atom on average, and a compound carries its elements' errors in proportion.", "A label such as Ga1 counts that element's sites, in the structure's order.", "Our list of phases has no other structure of this formula, so none was compared.", "r²SCAN+rVV10 puts Cu's and Ag's filled d levels too high, so such a compound's gap is typically 0.6 to 1.1 eV too narrow, and can close."], "values": {"formation_energy_eV_per_atom": -0.36, "energy_above_hull_meV_per_atom": 22, "cohesive_energy_eV_per_atom": 2.96, "band_gap_eV": 0.83, "gap_is_direct": true, "least_direct_gap_eV": 0.83, "density_g_per_cm3": 5.53, "volume_Å3_per_atom": 32.47, "magnetic_order": "none", "formation_energy_with_spin_orbit_eV_per_atom": -0.351, "band_gap_with_spin_orbit_eV": 0.76, "least_direct_gap_with_spin_orbit_eV": 0.76, "dimensions_of_bonding": 3, "is_polar": true, "nearest_neighbours_Å": {"Ga–I": 2.59, "Ga–Te": 2.6, "Ag–Te": 2.7}, "neighbours": {"Ag": "3 Te (1 at 2.70 and 2 at 2.78 Å) and 1 I at 2.84 Å [AgTe₃I tetrahedron, angles 98 to 120°]", "Ga1": "1 I at 2.59 Å and 3 Te (1 at 2.60 and 2 at 2.67 Å) [GaITe₃ tetrahedron, angles 101 to 115°]", "Ga2": "4 Te (1 at 2.61, 2 at 2.62 and 1 at 2.66 Å) [GaTe₄ tetrahedron, angles 107 to 113°]", "Te1": "2 Ga at 2.60 and 2.61 Å and 2 Ag at 2.78 Å", "Te2": "3 Ga (1 at 2.66 and 2 at 2.67 Å)", "Te3": "2 Ga at 2.62 Å and 1 Ag at 2.70 Å", "I": "1 Ga at 2.59 Å and 1 Ag at 2.84 Å (Ga–I–Ag 112°)"}, "lowest_mixture_of_other_formulas": [{"formula": "AgGaTe2", "space_group": "I-42d", "share_of_atoms": 0.571, "formation_energy_eV_per_atom": -0.301, "structure_is_from": "the Materials Project"}, {"formula": "GaTeI", "space_group": "P2_1/c", "share_of_atoms": 0.429, "formation_energy_eV_per_atom": -0.49, "structure_is_by_analogy": true}], "energy_above_that_mixture_meV_per_atom": 22}, "structure": {"cell": {"a": 14.104, "b": 4.201, "c": 7.784, "beta": 99.7}, "sites": [["Ag", "2a", 0, 0, 0], ["Ga", "2a", 0.2479, 0, 0.7051], ["Ga", "2a", 0.4933, 0, 0.4778], ["Te", "2a", 0.4346, 0, 0.7784], ["Te", "2a", 0.6841, 0, 0.5078], ["Te", "2a", 0.9245, 0, 0.2972], ["I", "2a", 0.2026, 0, 0.0139]], "relaxed_in": "r²SCAN+rVV10", "before_relaxation": {"source": "a calculated one, made by putting other elements into a structure from the Materials Project or the Crystallography Open Database and relaxing it with the learned potential PET-OMat", "space_group": "Cm", "cell": {"a": 14.401, "b": 4.299, "c": 7.919, "beta": 98.66}, "sites": [["Ag", "2a", 0, 0, 0], ["Ga", "2a", 0.2507, 0, 0.7155], ["Ga", "2a", 0.4994, 0, 0.4873], ["Te", "2a", 0.4364, 0, 0.787], ["Te", "2a", 0.689, 0, 0.5224], ["Te", "2a", 0.9337, 0, 0.3085], ["I", "2a", 0.2017, 0, 0.0204]]}}, "notes_on_the_results": {"notes": ["Through its 3 Te and 1 I, Ag shares corners with 2 Ag (Ag–Te–Ag 98°) and 7 Ga. Through its 3 Te and 1 I, Ga1 shares corners with 3 Ag and 5 Ga (Ga–Te–Ga 104 to 107°). Through its 4 Te, Ga2 shares corners with 4 Ag and 5 Ga (Ga–Te–Ga 105 to 107°).", "The formation energy is relative to fcc Ag, α-Ga, trigonal Te and solid I₂.", "No moments survive from a start with parallel spins.", "The band gap is direct, at the zone-boundary point k = (1, 0, 0). Here k is in the reciprocal axes of the conventional cell."], "on_the_method": {"known_error": "On compounds with a large volume per atom in our tests, it missed measured formation enthalpies by 0.06 eV per atom and volumes by 1.7% on average. Its competing phases and elements may have used any of our builds. Put on one zero, their energies agreed within 0.13 meV per atom in nine of ten, but about one magnetic run in fifty ended in another state."}}, "run_times": {"relaxation_and_ground_state": ["r²SCAN+rVV10 single point, 4 runs (7 atoms): from 20 s (60 k-points) to 41 s (200 k-points) on 4 vCPUs (Intel Xeon), summing to 2.1 min.", "r²SCAN+rVV10 relaxation (7 atoms, 80 k-points, 6 steps): 27 s on 16 vCPUs (Intel Xeon).", "r²SCAN+rVV10 single point with band energies (7 atoms, 108 k-points, bands at 168 k-points): 16 s on 16 vCPUs (Intel Xeon).", "r²SCAN+rVV10 single point with band energies (7 atoms, 108 k-points, bands at 10 k-points): 19 s on 4 vCPUs (Intel Xeon).", "r²SCAN+rVV10+SOC single point with band energies (7 atoms, 60 k-points, bands at 8 k-points): 22 s on 16 vCPUs (Intel Xeon).", "Together these used 27 vCPU-minutes."]}}